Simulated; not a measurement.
{"material": "amorphous Al₀.₆La₀.₄O₀.₉₁N₀.₃₉ on GaN", "family": "amorphous insulators on GaN and silicon carbide", "design": {"channel": "GaN", "host": "Al", "guest": "La", "share": 0.4, "nitrogen": 0.3}, "what": "one periodic stack of amorphous Al₀.₆La₀.₄O₀.₉₁N₀.₃₉ and GaN(0001), with two interfaces", "formula": "Al30Ga120La20H18N142O51", "method": "Quenched from the melt with the learned potential PET-MAD, and partly relaxed in r²SCAN with the channel's inner planes held. The barriers use this stack's line-up, HSE06 edges for the channel, and dielectric-dependent PBE0 edges for the vibrating glass. The channel is two mirrored halves, whose backs are capped with hydrogen and face each other across a gap.", "check_against_measurements": {"summary": "Barriers for holes were compared with 18 photoemission values from three groups, mostly of simple oxides on GaN. A change of insulator within one group's values was 0.63 eV off, against 1.03 eV for predicting no change, but among the metal oxides alone it was hardly better than predicting no change. Barriers for electrons failed the same check (1.6 eV off, no better than no change), and oxynitrides, the interface's own dipole and the other properties are unchecked.", "properties": {"barrier for holes": {"bar": "missed, with an error in a change of 0.63 eV, where 0.5 was allowed and predicting no change gives 1.03", "least_change_taken_as_resolved": "0.65 eV"}}, "failed": {"barrier for electrons": "an error in a change of 1.63 eV, against a bar of 0.50 and 1.60 for predicting no change"}}, "known_limit": "Against 12 measured cases on GaN and SiC, ten of this method's conduction edges were within about 0.8 eV, as often high as low. MgO's was about 3 eV too low, and that of an oxide of Al and Ti 1.5 eV too high. So a change in the barrier for electrons between insulators was no better than predicting none.", "caveats": ["By our own rule, a cell is partly crystallised if its cations' strongest Bragg peak is over half a perfect crystal's. Glassy ones have 0.15 to 0.4 of it, and some lie between.", "The hybrid's gaps of these glasses can miss those of real films by about 2 eV either way. Silica's is 9.9 eV against a measured 8.9 (Afanas'ev and Stesmans, 2000), and MgO's barriers on GaN are 2.3 eV for holes and 0.1 for electrons, against a measured 1.2 and 2.8 (Supardan and colleagues, 2019)."], "against_photoemission": "This very pair wasn't compared. In the check's Al₂O₃ on GaN, the insulator's conduction edge over the channel's valence edge is 0.13 eV above the median of 3 series of measurements (whose values span 0.8 eV), and the barrier for holes is within 0.1 eV of the median of 2 series of measurements (whose values span 0.8 eV). In the check's Al₀.₆₄Ti₀.₃₆O₁.₆₈ on GaN, the insulator's conduction edge over the channel's valence edge is 1.55 eV above one group's measured value, and the barrier for holes is 0.66 eV above one group's measured value. Nitrogen moves the valence edge, and this design may miss by another amount.", "quench_ps": 13.8, "partly_crystallised": false, "strongest_bragg_peak_of_the_cations": 0.168, "barriers_ev": {"electrons": 2.187, "holes": -0.961}, "r2scan_gap_at_one_k_point_ev": 0.818, "largest_force_left_ev_angstrom": 0.1, "structure_from_learned_potential": {"lattice_angstrom": [[9.567, 5.524, 0.0], [-9.567, 5.524, 0.0], [0.0, 0.0, 47.344]], "sites_fractional": [["Ga", 0.0095, 0.5023, 0.5917], ["Ga", 0.1723, 0.8362, 0.5904], ["Ga", 0.0038, 0.0061, 0.5922], ["Ga", 0.1767, 0.3364, 0.59], ["Ga", 0.339, 0.6716, 0.5917], ["Ga", 0.3363, 0.1673, 0.5981], ["Ga", 0.5105, 0.5026, 0.5939], ["Ga", 0.6724, 0.8416, 0.5918], ["Ga", 0.503, 0.0036, 0.593], ["Ga", 0.6699, 0.3382, 0.5909], ["Ga", 0.8408, 0.6734, 0.585], ["Ga", 0.8409, 0.1738, 0.5916], ["N", 0.1717, 0.668, 0.5778], ["N", 0.3375, 0.0048, 0.5795], ["N", 0.1735, 0.1666, 0.5793], ["N", 0.3458, 0.5075, 0.5796], ["N", 0.5048, 0.8372, 0.5787], ["N", 0.5007, 0.3329, 0.5796], ["N", 0.6727, 0.6733, 0.5793], ["N", 0.8377, 0.0056, 0.5783], ["N", 0.6722, 0.172, 0.5787], ["N", 0.8417, 0.5055, 0.5793], ["N", 0.0057, 0.8404, 0.5781], ["N", 0.0071, 0.3371, 0.5779], ["Ga", 0.1675, 0.6666, 0.537], ["Ga", 0.3349, 0.0024, 0.5383], ["Ga", 0.1687, 0.1663, 0.5381], ["Ga", 0.3354, 0.5015, 0.5378], ["Ga", 0.5003, 0.8343, 0.5376], ["Ga", 0.4983, 0.3319, 0.5383], ["Ga", 0.665, 0.6671, 0.537], ["Ga", 0.834, 0.0009, 0.5373], ["Ga", 0.667, 0.1664, 0.5376], ["Ga", 0.8343, 0.4988, 0.5367], ["Ga", 0.0025, 0.8363, 0.5364], ["Ga", 0.0006, 0.3332, 0.537], ["N", 0.0, 0.5, 0.5243], ["N", 0.1667, 0.8333, 0.5243], ["N", 0.0, 0.0, 0.5243], ["N", 0.1667, 0.3333, 0.5243], ["N", 0.3333, 0.6667, 0.5243], ["N", 0.3333, 0.1667, 0.5243], ["N", 0.5, 0.5, 0.5243], ["N", 0.6667, 0.8333, 0.5243], ["N", 0.5, 0.0, 0.5243], ["N", 0.6667, 0.3333, 0.5243], ["N", 0.8333, 0.6667, 0.5243], ["N", 0.8333, 0.1667, 0.5243], ["Ga", 0.0, 0.5, 0.4829], ["Ga", 0.1667, 0.8333, 0.4829], ["Ga", 0.0, 0.0, 0.4829], ["Ga", 0.1667, 0.3333, 0.4829], ["Ga", 0.3333, 0.6667, 0.4829], ["Ga", 0.3333, 0.1667, 0.4829], ["Ga", 0.5, 0.5, 0.4829], ["Ga", 0.6667, 0.8333, 0.4829], ["Ga", 0.5, 0.0, 0.4829], ["Ga", 0.6667, 0.3333, 0.4829], ["Ga", 0.8333, 0.6667, 0.4829], ["Ga", 0.8333, 0.1667, 0.4829], ["N", 0.1667, 0.6667, 0.4694], ["N", 0.3333, 1.0, 0.4694], ["N", 0.1667, 0.1667, 0.4694], ["N", 0.3333, 0.5, 0.4694], ["N", 0.5, 0.8333, 0.4694], ["N", 0.5, 0.3333, 0.4694], ["N", 0.6667, 0.6667, 0.4694], ["N", 0.8333, 1.0, 0.4694], ["N", 0.6667, 0.1667, 0.4694], ["N", 0.8333, 0.5, 0.4694], ["N", 0.0, 0.8333, 0.4694], ["N", 1.0, 0.3333, 0.4694], ["Ga", 0.1667, 0.6667, 0.4281], ["Ga", 0.3333, 1.0, 0.4281], ["Ga", 0.1667, 0.1667, 0.4281], ["Ga", 0.3333, 0.5, 0.4281], ["Ga", 0.5, 0.8333, 0.4281], ["Ga", 0.5, 0.3333, 0.4281], ["Ga", 0.6667, 0.6667, 0.4281], ["Ga", 0.8333, 1.0, 0.4281], ["Ga", 0.6667, 0.1667, 0.4281], ["Ga", 0.8333, 0.5, 0.4281], ["Ga", 0.0, 0.8333, 0.4281], ["Ga", 1.0, 0.3333, 0.4281], ["N", 0.0, 0.5, 0.4145], ["N", 0.1667, 0.8333, 0.4145], ["N", 0.0, 0.0, 0.4145], ["N", 0.1667, 0.3333, 0.4145], ["N", 0.3333, 0.6667, 0.4145], ["N", 0.3333, 0.1667, 0.4145], ["N", 0.5, 0.5, 0.4145], ["N", 0.6667, 0.8333, 0.4145], ["N", 0.5, 0.0, 0.4145], ["N", 0.6667, 0.3333, 0.4145], ["N", 0.8333, 0.6667, 0.4145], ["N", 0.8333, 0.1667, 0.4145], ["Ga", 0.0, 0.5, 0.3732], ["Ga", 0.1667, 0.8333, 0.3732], ["Ga", 0.0, 0.0, 0.3732], ["Ga", 0.1667, 0.3333, 0.3732], ["Ga", 0.3333, 0.6667, 0.3732], ["Ga", 0.3333, 0.1667, 0.3732], ["Ga", 0.5, 0.5, 0.3732], ["Ga", 0.6667, 0.8333, 0.3732], ["Ga", 0.5, 0.0, 0.3732], ["Ga", 0.6667, 0.3333, 0.3732], ["Ga", 0.8333, 0.6667, 0.3732], ["Ga", 0.8333, 0.1667, 0.3732], ["N", 0.1667, 0.6667, 0.3597], ["N", 0.3333, 1.0, 0.3597], ["N", 0.1667, 0.1667, 0.3597], ["N", 0.3333, 0.5, 0.3597], ["N", 0.5, 0.8333, 0.3597], ["N", 0.5, 0.3333, 0.3597], ["N", 0.6667, 0.6667, 0.3597], ["N", 0.8333, 1.0, 0.3597], ["N", 0.6667, 0.1667, 0.3597], ["N", 0.8333, 0.5, 0.3597], ["N", 0.0, 0.8333, 0.3597], ["N", 1.0, 0.3333, 0.3597], ["H", 0.3333, 1.0, 0.3381], ["H", 0.1667, 0.1667, 0.3381], ["H", 0.3333, 0.5, 0.3381], ["H", 0.5, 0.8333, 0.3381], ["H", 0.6667, 0.6667, 0.3381], ["H", 0.6667, 0.1667, 0.3381], ["H", 0.8333, 0.5, 0.3381], ["H", 0.0, 0.8333, 0.3381], ["H", 1.0, 0.3333, 0.3381], ["Ga", 0.9931, 0.4857, 0.9954], ["Ga", 0.1628, 0.8276, 0.0082], ["Ga", 0.9988, 0.0, 0.002], ["Ga", 0.1615, 0.3236, 0.9957], ["Ga", 0.3316, 0.6723, 0.9988], ["Ga", 0.3301, 0.1646, 0.0039], ["Ga", 0.5008, 0.5015, 0.0011], ["Ga", 0.6695, 0.8296, 0.0001], ["Ga", 0.5038, 0.9994, 0.0107], ["Ga", 0.6644, 0.3329, 0.9991], ["Ga", 0.8371, 0.6619, 0.9976], ["Ga", 0.8309, 0.1593, 0.9975], ["N", 0.1605, 0.6593, 0.0129], ["N", 0.3322, 0.9949, 0.0149], ["N", 0.1651, 0.1654, 0.0149], ["N", 0.33, 0.5012, 0.0112], ["N", 0.5017, 0.8302, 0.0143], ["N", 0.4995, 0.3331, 0.0146], ["N", 0.671, 0.6644, 0.0132], ["N", 0.8298, 0.9959, 0.0147], ["N", 0.6683, 0.169, 0.0136], ["N", 0.833, 0.495, 0.0124], ["N", 0.998, 0.8305, 0.0142], ["N", 0.9979, 0.326, 0.0128], ["Ga", 0.1651, 0.662, 0.0552], ["Ga", 0.3323, 0.0007, 0.0575], ["Ga", 0.1654, 0.1679, 0.0554], ["Ga", 0.3315, 0.4984, 0.0536], ["Ga", 0.5004, 0.8294, 0.0562], ["Ga", 0.5015, 0.3347, 0.0554], ["Ga", 0.6679, 0.6663, 0.0546], ["Ga", 0.8326, 0.0004, 0.0551], ["Ga", 0.6717, 0.1713, 0.0558], ["Ga", 0.8345, 0.5, 0.0538], ["Ga", 0.9969, 0.8326, 0.0559], ["Ga", 0.0004, 0.3325, 0.0535], ["N", 0.0, 0.5, 0.0684], ["N", 0.1667, 0.8333, 0.0684], ["N", 0.0, 0.0, 0.0684], ["N", 0.1667, 0.3333, 0.0684], ["N", 0.3333, 0.6667, 0.0684], ["N", 0.3333, 0.1667, 0.0684], ["N", 0.5, 0.5, 0.0684], ["N", 0.6667, 0.8333, 0.0684], ["N", 0.5, 0.0, 0.0684], ["N", 0.6667, 0.3333, 0.0684], ["N", 0.8333, 0.6667, 0.0684], ["N", 0.8333, 0.1667, 0.0684], ["Ga", 0.0, 0.5, 0.1097], ["Ga", 0.1667, 0.8333, 0.1097], ["Ga", 0.0, 0.0, 0.1097], ["Ga", 0.1667, 0.3333, 0.1097], ["Ga", 0.3333, 0.6667, 0.1097], ["Ga", 0.3333, 0.1667, 0.1097], ["Ga", 0.5, 0.5, 0.1097], ["Ga", 0.6667, 0.8333, 0.1097], ["Ga", 0.5, 0.0, 0.1097], ["Ga", 0.6667, 0.3333, 0.1097], ["Ga", 0.8333, 0.6667, 0.1097], ["Ga", 0.8333, 0.1667, 0.1097], ["N", 0.1667, 0.6667, 0.1232], ["N", 0.3333, 1.0, 0.1232], ["N", 0.1667, 0.1667, 0.1232], ["N", 0.3333, 0.5, 0.1232], ["N", 0.5, 0.8333, 0.1232], ["N", 0.5, 0.3333, 0.1232], ["N", 0.6667, 0.6667, 0.1232], ["N", 0.8333, 1.0, 0.1232], ["N", 0.6667, 0.1667, 0.1232], ["N", 0.8333, 0.5, 0.1232], ["N", 0.0, 0.8333, 0.1232], ["N", 1.0, 0.3333, 0.1232], ["Ga", 0.1667, 0.6667, 0.1646], ["Ga", 0.3333, 1.0, 0.1646], ["Ga", 0.1667, 0.1667, 0.1646], ["Ga", 0.3333, 0.5, 0.1646], ["Ga", 0.5, 0.8333, 0.1646], ["Ga", 0.5, 0.3333, 0.1646], ["Ga", 0.6667, 0.6667, 0.1646], ["Ga", 0.8333, 1.0, 0.1646], ["Ga", 0.6667, 0.1667, 0.1646], ["Ga", 0.8333, 0.5, 0.1646], ["Ga", 0.0, 0.8333, 0.1646], ["Ga", 1.0, 0.3333, 0.1646], ["N", 0.0, 0.5, 0.1781], ["N", 0.1667, 0.8333, 0.1781], ["N", 0.0, 0.0, 0.1781], ["N", 0.1667, 0.3333, 0.1781], ["N", 0.3333, 0.6667, 0.1781], ["N", 0.3333, 0.1667, 0.1781], ["N", 0.5, 0.5, 0.1781], ["N", 0.6667, 0.8333, 0.1781], ["N", 0.5, 0.0, 0.1781], ["N", 0.6667, 0.3333, 0.1781], ["N", 0.8333, 0.6667, 0.1781], ["N", 0.8333, 0.1667, 0.1781], ["Ga", 0.0, 0.5, 0.2194], ["Ga", 0.1667, 0.8333, 0.2194], ["Ga", 0.0, 0.0, 0.2194], ["Ga", 0.1667, 0.3333, 0.2194], ["Ga", 0.3333, 0.6667, 0.2194], ["Ga", 0.3333, 0.1667, 0.2194], ["Ga", 0.5, 0.5, 0.2194], ["Ga", 0.6667, 0.8333, 0.2194], ["Ga", 0.5, 0.0, 0.2194], ["Ga", 0.6667, 0.3333, 0.2194], ["Ga", 0.8333, 0.6667, 0.2194], ["Ga", 0.8333, 0.1667, 0.2194], ["N", 0.1667, 0.6667, 0.233], ["N", 0.3333, 1.0, 0.233], ["N", 0.1667, 0.1667, 0.233], ["N", 0.3333, 0.5, 0.233], ["N", 0.5, 0.8333, 0.233], ["N", 0.5, 0.3333, 0.233], ["N", 0.6667, 0.6667, 0.233], ["N", 0.8333, 1.0, 0.233], ["N", 0.6667, 0.1667, 0.233], ["N", 0.8333, 0.5, 0.233], ["N", 0.0, 0.8333, 0.233], ["N", 1.0, 0.3333, 0.233], ["H", 0.3333, 1.0, 0.2545], ["H", 0.1667, 0.1667, 0.2545], ["H", 0.3333, 0.5, 0.2545], ["H", 0.5, 0.8333, 0.2545], ["H", 0.6667, 0.6667, 0.2545], ["H", 0.6667, 0.1667, 0.2545], ["H", 0.8333, 0.5, 0.2545], ["H", 0.0, 0.8333, 0.2545], ["H", 1.0, 0.3333, 0.2545], ["La", 0.8418, 0.6093, 0.8492], ["O", 0.3364, 0.9018, 0.7969], ["O", 0.6857, 0.4557, 0.811], ["Al", 0.1697, 0.672, 0.644], ["Al", 0.5406, 0.5185, 0.8721], ["Al", 0.3687, 0.7531, 0.8013], ["N", 0.6211, 0.598, 0.7355], ["N", 0.0128, 0.4772, 0.7757], ["Al", 0.4543, 0.2244, 0.7498], ["O", 0.9188, 0.4661, 0.7071], ["N", 0.5514, 0.8302, 0.8145], ["O", 0.1875, 0.1117, 0.822], ["Al", 0.603, 0.6932, 0.8162], ["Al", 0.0517, 0.5617, 0.8111], ["N", 0.9325, 0.5706, 0.8944], ["N", 0.9541, 0.2358, 0.7324], ["O", 0.6969, 0.3487, 0.6303], ["Al", 0.2282, 0.1807, 0.7862], ["La", 0.3164, 0.5227, 0.9359], ["N", 0.993, 0.4639, 0.9563], ["O", 0.6643, 0.9912, 0.7344], ["La", 0.083, 0.6824, 0.9312], ["O", 0.3945, 0.2927, 0.9191], ["N", 0.4476, 0.5227, 0.8067], ["Al", 0.4342, 0.0869, 0.6559], ["O", 0.8815, 0.9396, 0.7446], ["O", 0.7235, 0.1036, 0.8562], ["Al", 0.985, 0.295, 0.9459], ["Al", 0.5059, 0.3928, 0.8113], ["Al", 0.0392, 0.9476, 0.7321], ["O", 0.571, 0.4215, 0.681], ["O", 0.3933, 0.3132, 0.7251], ["O", 0.1991, 0.5389, 0.7256], ["La", 0.7801, 0.3642, 0.9193], ["N", 0.1525, 0.303, 0.9556], ["O", 0.3432, 0.7263, 0.9611], ["Al", 0.4615, 0.2558, 0.8885], ["Al", 0.5079, 0.8439, 0.6471], ["Al", 0.8365, 0.0144, 0.6445], ["N", 0.0816, 0.326, 0.6803], ["O", 0.3405, 0.1604, 0.9658], ["N", 0.818, 0.1371, 0.9579], ["Al", 0.2585, 0.4504, 0.8158], ["La", 0.357, 0.8357, 0.7111], ["Al", 0.8331, 0.9827, 0.9477], ["N", 0.1386, 0.0028, 0.7667], ["N", 0.8585, 0.9162, 0.9138], ["N", 0.4159, 0.2578, 0.7851], ["O", 0.9787, 0.7888, 0.7104], ["La", 0.1018, 0.9264, 0.6645], ["N", 0.3323, 0.1589, 0.6384], ["N", 0.5017, 0.7939, 0.6834], ["O", 0.6731, 0.8689, 0.6314], ["La", 0.0555, 0.4397, 0.8717], ["La", 0.713, 0.2186, 0.7164], ["O", 0.2004, 0.3499, 0.8487], ["O", 0.1794, 0.3394, 0.6283], ["Al", 0.258, 0.2298, 0.8503], ["O", 0.2339, 0.6222, 0.9006], ["O", 0.6053, 0.1827, 0.6742], ["O", 0.1713, 0.7696, 0.748], ["O", 0.3406, 0.7074, 0.6312], ["La", 0.7873, 0.555, 0.7684], ["La", 0.4639, 0.957, 0.9393], ["O", 0.854, 0.0226, 0.6813], ["Al", 0.8279, 0.0631, 0.7499], ["La", 0.3376, 0.349, 0.6644], ["La", 0.6885, 0.8021, 0.7076], ["Al", 0.0019, 0.1595, 0.6999], ["O", 0.4669, 0.5717, 0.8988], ["O", 0.6776, 0.8295, 0.9611], ["O", 0.7556, 0.7277, 0.7962], ["O", 0.8586, 0.13, 0.7849], ["O", 0.1018, 0.0759, 0.7043], ["O", 0.4484, 0.3492, 0.8505], ["Al", 0.9559, 0.6294, 0.6921], ["La", 0.6011, 0.0551, 0.813], ["O", 0.9592, 0.8828, 0.8471], ["La", 0.8096, 0.9426, 0.8698], ["O", 0.1412, 0.7992, 0.6279], ["O", 0.8418, 0.6135, 0.6638], ["O", 0.8627, 0.6623, 0.9593], ["O", 0.1293, 0.6912, 0.6787], ["Al", 0.5762, 0.4354, 0.7176], ["N", 0.2329, 0.6065, 0.8246], ["N", 0.1712, 0.317, 0.7855], ["O", 0.6271, 0.3171, 0.9602], ["O", 0.9301, 0.4555, 0.8368], ["O", 0.5506, 0.5033, 0.6316], ["O", 0.6251, 0.4369, 0.8894], ["O", 0.34, 0.6794, 0.7675], ["O", 0.2568, 0.9256, 0.9297], ["Al", 0.5711, 0.0471, 0.8767], ["O", 0.048, 0.4996, 0.631], ["O", 0.9852, 0.9891, 0.964], ["O", 0.4072, 0.0463, 0.7442], ["N", 0.6426, 0.3452, 0.7409], ["O", 0.9694, 0.9866, 0.6307], ["O", 0.5509, 0.1645, 0.8992], ["Al", 0.6896, 0.1884, 0.6421], ["La", 0.1646, 0.0876, 0.9292], ["La", 0.42, 0.7311, 0.8664], ["Al", 0.1629, 0.61, 0.7557], ["Al", 0.0461, 0.4106, 0.71], ["La", 0.7168, 0.68, 0.9285], ["O", 0.5603, 0.9163, 0.901], ["Al", 0.2609, 0.9318, 0.7662], ["La", 0.3862, 0.495, 0.7547], ["O", 0.5043, 0.4901, 0.9617], ["O", 0.0294, 0.7118, 0.8137], ["La", 0.2087, 0.9138, 0.8406], ["O", 0.9518, 0.2932, 0.9087], ["O", 0.2759, 0.1299, 0.8771], ["O", 0.3182, 0.9751, 0.681], ["Al", 0.0339, 0.3374, 0.6444], ["Al", 0.6786, 0.4809, 0.6514], ["N", 0.4275, 0.9555, 0.8526], ["Al", 0.4724, 0.3207, 0.9521], ["Al", 0.0074, 0.3041, 0.7722], ["N", 0.6467, 0.6855, 0.8549], ["N", 0.5254, 0.0163, 0.6326], ["La", 0.9385, 0.9396, 0.7998], ["N", 0.8533, 0.187, 0.633]]}, "structure_after_r2scan": {"lattice_angstrom": [[9.567, 5.524, 0.0], [-9.567, 5.524, 0.0], [0.0, 0.0, 47.344]], "sites_fractional": [["Ga", 0.0089, 0.5016, 0.5923], ["Ga", 0.1713, 0.835, 0.5907], ["Ga", 0.0031, 0.0051, 0.5926], ["Ga", 0.1759, 0.3354, 0.5908], ["Ga", 0.3379, 0.671, 0.5921], ["Ga", 0.3351, 0.1653, 0.5986], ["Ga", 0.509, 0.5011, 0.5944], ["Ga", 0.6713, 0.8404, 0.5921], ["Ga", 0.5023, 0.0023, 0.5932], ["Ga", 0.6686, 0.3371, 0.5914], ["Ga", 0.8403, 0.6726, 0.5865], ["Ga", 0.8402, 0.1731, 0.592], ["N", 0.1707, 0.6668, 0.5778], ["N", 0.3366, 0.0033, 0.5794], ["N", 0.1726, 0.166, 0.5794], ["N", 0.3447, 0.5066, 0.5798], ["N", 0.5041, 0.836, 0.5786], ["N", 0.5003, 0.3323, 0.5796], ["N", 0.6722, 0.6724, 0.5794], ["N", 0.837, 0.0048, 0.5784], ["N", 0.6719, 0.1717, 0.5787], ["N", 0.8411, 0.5048, 0.5794], ["N", 0.0047, 0.8393, 0.5783], ["N", 0.0069, 0.3368, 0.578], ["Ga", 0.1674, 0.6665, 0.5373], ["Ga", 0.3348, 0.0023, 0.5385], ["Ga", 0.1686, 0.1663, 0.5385], ["Ga", 0.3354, 0.5015, 0.5383], ["Ga", 0.5002, 0.8341, 0.5378], ["Ga", 0.4982, 0.3318, 0.5387], ["Ga", 0.6653, 0.6672, 0.5375], ["Ga", 0.834, 0.001, 0.5377], ["Ga", 0.667, 0.1666, 0.5379], ["Ga", 0.8344, 0.4991, 0.5373], ["Ga", 0.0021, 0.8359, 0.5369], ["Ga", 0.0007, 0.3333, 0.5374], ["N", 0.0, 0.5, 0.5243], ["N", 0.1667, 0.8333, 0.5243], ["N", 0.0, 0.0, 0.5243], ["N", 0.1667, 0.3333, 0.5243], ["N", 0.3333, 0.6667, 0.5243], ["N", 0.3333, 0.1667, 0.5243], ["N", 0.5, 0.5, 0.5243], ["N", 0.6667, 0.8333, 0.5243], ["N", 0.5, 0.0, 0.5243], ["N", 0.6667, 0.3333, 0.5243], ["N", 0.8333, 0.6667, 0.5243], ["N", 0.8333, 0.1667, 0.5243], ["Ga", 0.0, 0.5, 0.4829], ["Ga", 0.1667, 0.8333, 0.4829], ["Ga", 0.0, 0.0, 0.4829], ["Ga", 0.1667, 0.3333, 0.4829], ["Ga", 0.3333, 0.6667, 0.4829], ["Ga", 0.3333, 0.1667, 0.4829], ["Ga", 0.5, 0.5, 0.4829], ["Ga", 0.6667, 0.8333, 0.4829], ["Ga", 0.5, 0.0, 0.4829], ["Ga", 0.6667, 0.3333, 0.4829], ["Ga", 0.8333, 0.6667, 0.4829], ["Ga", 0.8333, 0.1667, 0.4829], ["N", 0.1667, 0.6667, 0.4694], ["N", 0.3333, 1.0, 0.4694], ["N", 0.1667, 0.1667, 0.4694], ["N", 0.3333, 0.5, 0.4694], ["N", 0.5, 0.8333, 0.4694], ["N", 0.5, 0.3333, 0.4694], ["N", 0.6667, 0.6667, 0.4694], ["N", 0.8333, 1.0, 0.4694], ["N", 0.6667, 0.1667, 0.4694], ["N", 0.8333, 0.5, 0.4694], ["N", 0.0, 0.8333, 0.4694], ["N", 1.0, 0.3333, 0.4694], ["Ga", 0.1667, 0.6667, 0.4281], ["Ga", 0.3333, 1.0, 0.4281], ["Ga", 0.1667, 0.1667, 0.4281], ["Ga", 0.3333, 0.5, 0.4281], ["Ga", 0.5, 0.8333, 0.4281], ["Ga", 0.5, 0.3333, 0.4281], ["Ga", 0.6667, 0.6667, 0.4281], ["Ga", 0.8333, 1.0, 0.4281], ["Ga", 0.6667, 0.1667, 0.4281], ["Ga", 0.8333, 0.5, 0.4281], ["Ga", 0.0, 0.8333, 0.4281], ["Ga", 1.0, 0.3333, 0.4281], ["N", 0.0, 0.5, 0.4145], ["N", 0.1667, 0.8333, 0.4145], ["N", 0.0, 0.0, 0.4145], ["N", 0.1667, 0.3333, 0.4145], ["N", 0.3333, 0.6667, 0.4145], ["N", 0.3333, 0.1667, 0.4145], ["N", 0.5, 0.5, 0.4145], ["N", 0.6667, 0.8333, 0.4145], ["N", 0.5, 0.0, 0.4145], ["N", 0.6667, 0.3333, 0.4145], ["N", 0.8333, 0.6667, 0.4145], ["N", 0.8333, 0.1667, 0.4145], ["Ga", 0.0, 0.5, 0.3732], ["Ga", 0.1667, 0.8333, 0.3732], ["Ga", 0.0, 0.0, 0.3732], ["Ga", 0.1667, 0.3333, 0.3732], ["Ga", 0.3333, 0.6667, 0.3732], ["Ga", 0.3333, 0.1667, 0.3732], ["Ga", 0.5, 0.5, 0.3732], ["Ga", 0.6667, 0.8333, 0.3732], ["Ga", 0.5, 0.0, 0.3732], ["Ga", 0.6667, 0.3333, 0.3732], ["Ga", 0.8333, 0.6667, 0.3732], ["Ga", 0.8333, 0.1667, 0.3732], ["N", 0.1667, 0.6667, 0.3597], ["N", 0.3333, 1.0, 0.3597], ["N", 0.1667, 0.1667, 0.3597], ["N", 0.3333, 0.5, 0.3597], ["N", 0.5, 0.8333, 0.3597], ["N", 0.5, 0.3333, 0.3597], ["N", 0.6667, 0.6667, 0.3597], ["N", 0.8333, 1.0, 0.3597], ["N", 0.6667, 0.1667, 0.3597], ["N", 0.8333, 0.5, 0.3597], ["N", 0.0, 0.8333, 0.3597], ["N", 1.0, 0.3333, 0.3597], ["H", 0.3333, 1.0, 0.3381], ["H", 0.1667, 0.1667, 0.3381], ["H", 0.3333, 0.5, 0.3381], ["H", 0.5, 0.8333, 0.3381], ["H", 0.6667, 0.6667, 0.3381], ["H", 0.6667, 0.1667, 0.3381], ["H", 0.8333, 0.5, 0.3381], ["H", 0.0, 0.8333, 0.3381], ["H", 1.0, 0.3333, 0.3381], ["Ga", 0.9895, 0.4838, 0.995], ["Ga", 0.161, 0.8269, 0.0072], ["Ga", 0.9965, 0.9994, 0.0017], ["Ga", 0.1582, 0.3228, 0.9953], ["Ga", 0.3295, 0.672, 0.9986], ["Ga", 0.328, 0.1642, 0.0032], ["Ga", 0.4979, 0.5012, 0.0007], ["Ga", 0.668, 0.8287, 0.9998], ["Ga", 0.5024, 0.999, 0.0102], ["Ga", 0.6617, 0.3334, 0.9985], ["Ga", 0.8341, 0.6615, 0.9975], ["Ga", 0.829, 0.1581, 0.9972], ["N", 0.1585, 0.6588, 0.0131], ["N", 0.3307, 0.9946, 0.0148], ["N", 0.1634, 0.1646, 0.0147], ["N", 0.3278, 0.5011, 0.0114], ["N", 0.5005, 0.8302, 0.0143], ["N", 0.4971, 0.3328, 0.0145], ["N", 0.6685, 0.6633, 0.0133], ["N", 0.828, 0.9951, 0.0148], ["N", 0.6663, 0.1694, 0.0134], ["N", 0.8304, 0.4947, 0.0125], ["N", 0.9967, 0.8301, 0.0141], ["N", 0.9953, 0.325, 0.0129], ["Ga", 0.1647, 0.6622, 0.0547], ["Ga", 0.332, 0.0005, 0.057], ["Ga", 0.1652, 0.168, 0.055], ["Ga", 0.3311, 0.4984, 0.0533], ["Ga", 0.5005, 0.8296, 0.0558], ["Ga", 0.5014, 0.3348, 0.055], ["Ga", 0.6677, 0.666, 0.0543], ["Ga", 0.8325, 0.0004, 0.0549], ["Ga", 0.6715, 0.1715, 0.0552], ["Ga", 0.8341, 0.4997, 0.0534], ["Ga", 0.9969, 0.8326, 0.0554], ["Ga", 0.0002, 0.3324, 0.0533], ["N", 0.0, 0.5, 0.0684], ["N", 0.1667, 0.8333, 0.0684], ["N", 0.0, 0.0, 0.0684], ["N", 0.1667, 0.3333, 0.0684], ["N", 0.3333, 0.6667, 0.0684], ["N", 0.3333, 0.1667, 0.0684], ["N", 0.5, 0.5, 0.0684], ["N", 0.6667, 0.8333, 0.0684], ["N", 0.5, 0.0, 0.0684], ["N", 0.6667, 0.3333, 0.0684], ["N", 0.8333, 0.6667, 0.0684], ["N", 0.8333, 0.1667, 0.0684], ["Ga", 0.0, 0.5, 0.1097], ["Ga", 0.1667, 0.8333, 0.1097], ["Ga", 0.0, 0.0, 0.1097], ["Ga", 0.1667, 0.3333, 0.1097], ["Ga", 0.3333, 0.6667, 0.1097], ["Ga", 0.3333, 0.1667, 0.1097], ["Ga", 0.5, 0.5, 0.1097], ["Ga", 0.6667, 0.8333, 0.1097], ["Ga", 0.5, 0.0, 0.1097], ["Ga", 0.6667, 0.3333, 0.1097], ["Ga", 0.8333, 0.6667, 0.1097], ["Ga", 0.8333, 0.1667, 0.1097], ["N", 0.1667, 0.6667, 0.1232], ["N", 0.3333, 1.0, 0.1232], ["N", 0.1667, 0.1667, 0.1232], ["N", 0.3333, 0.5, 0.1232], ["N", 0.5, 0.8333, 0.1232], ["N", 0.5, 0.3333, 0.1232], ["N", 0.6667, 0.6667, 0.1232], ["N", 0.8333, 1.0, 0.1232], ["N", 0.6667, 0.1667, 0.1232], ["N", 0.8333, 0.5, 0.1232], ["N", 0.0, 0.8333, 0.1232], ["N", 1.0, 0.3333, 0.1232], ["Ga", 0.1667, 0.6667, 0.1646], ["Ga", 0.3333, 1.0, 0.1646], ["Ga", 0.1667, 0.1667, 0.1646], ["Ga", 0.3333, 0.5, 0.1646], ["Ga", 0.5, 0.8333, 0.1646], ["Ga", 0.5, 0.3333, 0.1646], ["Ga", 0.6667, 0.6667, 0.1646], ["Ga", 0.8333, 1.0, 0.1646], ["Ga", 0.6667, 0.1667, 0.1646], ["Ga", 0.8333, 0.5, 0.1646], ["Ga", 0.0, 0.8333, 0.1646], ["Ga", 1.0, 0.3333, 0.1646], ["N", 0.0, 0.5, 0.1781], ["N", 0.1667, 0.8333, 0.1781], ["N", 0.0, 0.0, 0.1781], ["N", 0.1667, 0.3333, 0.1781], ["N", 0.3333, 0.6667, 0.1781], ["N", 0.3333, 0.1667, 0.1781], ["N", 0.5, 0.5, 0.1781], ["N", 0.6667, 0.8333, 0.1781], ["N", 0.5, 0.0, 0.1781], ["N", 0.6667, 0.3333, 0.1781], ["N", 0.8333, 0.6667, 0.1781], ["N", 0.8333, 0.1667, 0.1781], ["Ga", 0.0, 0.5, 0.2194], ["Ga", 0.1667, 0.8333, 0.2194], ["Ga", 0.0, 0.0, 0.2194], ["Ga", 0.1667, 0.3333, 0.2194], ["Ga", 0.3333, 0.6667, 0.2194], ["Ga", 0.3333, 0.1667, 0.2194], ["Ga", 0.5, 0.5, 0.2194], ["Ga", 0.6667, 0.8333, 0.2194], ["Ga", 0.5, 0.0, 0.2194], ["Ga", 0.6667, 0.3333, 0.2194], ["Ga", 0.8333, 0.6667, 0.2194], ["Ga", 0.8333, 0.1667, 0.2194], ["N", 0.1667, 0.6667, 0.233], ["N", 0.3333, 1.0, 0.233], ["N", 0.1667, 0.1667, 0.233], ["N", 0.3333, 0.5, 0.233], ["N", 0.5, 0.8333, 0.233], ["N", 0.5, 0.3333, 0.233], ["N", 0.6667, 0.6667, 0.233], ["N", 0.8333, 1.0, 0.233], ["N", 0.6667, 0.1667, 0.233], ["N", 0.8333, 0.5, 0.233], ["N", 0.0, 0.8333, 0.233], ["N", 1.0, 0.3333, 0.233], ["H", 0.3333, 1.0, 0.2545], ["H", 0.1667, 0.1667, 0.2545], ["H", 0.3333, 0.5, 0.2545], ["H", 0.5, 0.8333, 0.2545], ["H", 0.6667, 0.6667, 0.2545], ["H", 0.6667, 0.1667, 0.2545], ["H", 0.8333, 0.5, 0.2545], ["H", 0.0, 0.8333, 0.2545], ["H", 1.0, 0.3333, 0.2545], ["La", 0.8333, 0.6129, 0.8487], ["O", 0.3254, 0.8988, 0.7965], ["O", 0.6739, 0.456, 0.8117], ["Al", 0.1675, 0.6714, 0.6446], ["Al", 0.5309, 0.5189, 0.8719], ["Al", 0.3577, 0.7513, 0.8012], ["N", 0.6119, 0.597, 0.7355], ["N", 0.0032, 0.476, 0.7751], ["Al", 0.4445, 0.2238, 0.7499], ["O", 0.9138, 0.463, 0.7062], ["N", 0.5387, 0.8274, 0.8153], ["O", 0.1776, 0.1127, 0.8221], ["Al", 0.5919, 0.6921, 0.8168], ["Al", 0.0408, 0.5602, 0.8104], ["N", 0.9205, 0.5698, 0.8952], ["N", 0.9454, 0.2316, 0.7323], ["O", 0.6947, 0.3467, 0.6305], ["Al", 0.2164, 0.1798, 0.7864], ["La", 0.3083, 0.5223, 0.9349], ["N", 0.9854, 0.4596, 0.9562], ["O", 0.6524, 0.9894, 0.7344], ["La", 0.0747, 0.6795, 0.9308], ["O", 0.3844, 0.2935, 0.919], ["N", 0.4365, 0.5213, 0.8077], ["Al", 0.432, 0.0833, 0.6563], ["O", 0.8725, 0.9377, 0.7441], ["O", 0.7125, 0.1047, 0.8566], ["Al", 0.9784, 0.292, 0.9456], ["Al", 0.4945, 0.391, 0.8116], ["Al", 0.0304, 0.9443, 0.7325], ["O", 0.5679, 0.4188, 0.6813], ["O", 0.3847, 0.3111, 0.7241], ["O", 0.1915, 0.535, 0.7258], ["La", 0.7709, 0.3601, 0.9182], ["N", 0.1467, 0.3013, 0.9557], ["O", 0.339, 0.7273, 0.9614], ["Al", 0.4507, 0.2575, 0.8881], ["Al", 0.5058, 0.8429, 0.6476], ["Al", 0.835, 0.0125, 0.6447], ["N", 0.0789, 0.3224, 0.6809], ["O", 0.3388, 0.1582, 0.9654], ["N", 0.8132, 0.1328, 0.958], ["Al", 0.2471, 0.4493, 0.8158], ["La", 0.3657, 0.8408, 0.7132], ["Al", 0.8268, 0.9776, 0.9474], ["N", 0.1281, 0.0007, 0.767], ["N", 0.8528, 0.9112, 0.9135], ["N", 0.404, 0.2591, 0.7848], ["O", 0.9679, 0.7852, 0.7102], ["La", 0.0985, 0.9206, 0.6658], ["N", 0.3309, 0.1552, 0.6385], ["N", 0.4995, 0.7934, 0.6835], ["O", 0.6712, 0.8685, 0.6313], ["La", 0.046, 0.4396, 0.8709], ["La", 0.7061, 0.2207, 0.7175], ["O", 0.1904, 0.3497, 0.849], ["O", 0.178, 0.3366, 0.6288], ["Al", 0.2471, 0.229, 0.8505], ["O", 0.223, 0.6211, 0.9003], ["O", 0.6024, 0.1796, 0.6742], ["O", 0.1647, 0.7698, 0.747], ["O", 0.3386, 0.7078, 0.6312], ["La", 0.7779, 0.5563, 0.7693], ["La", 0.4553, 0.9613, 0.9387], ["O", 0.8514, 0.0191, 0.6812], ["Al", 0.8165, 0.0592, 0.7497], ["La", 0.3302, 0.3371, 0.6663], ["La", 0.6858, 0.7961, 0.7073], ["Al", 0.9957, 0.1554, 0.7003], ["O", 0.4535, 0.5697, 0.8979], ["O", 0.6754, 0.8237, 0.9613], ["O", 0.7443, 0.7287, 0.7967], ["O", 0.8476, 0.1274, 0.7846], ["O", 0.0966, 0.0724, 0.7045], ["O", 0.4383, 0.347, 0.8511], ["Al", 0.9504, 0.6269, 0.6921], ["La", 0.5898, 0.0534, 0.813], ["O", 0.9493, 0.8813, 0.847], ["La", 0.7993, 0.9417, 0.8699], ["O", 0.1377, 0.7963, 0.6279], ["O", 0.8389, 0.6117, 0.6633], ["O", 0.8582, 0.6616, 0.9594], ["O", 0.1239, 0.6931, 0.6788], ["Al", 0.5688, 0.4347, 0.7179], ["N", 0.2208, 0.6055, 0.8243], ["N", 0.1601, 0.3162, 0.7857], ["O", 0.6223, 0.3193, 0.9598], ["O", 0.9205, 0.4563, 0.8365], ["O", 0.5505, 0.5024, 0.6317], ["O", 0.6148, 0.4396, 0.8903], ["O", 0.3321, 0.6806, 0.7673], ["O", 0.244, 0.9242, 0.9302], ["Al", 0.5593, 0.0482, 0.8764], ["O", 0.048, 0.4983, 0.6312], ["O", 0.9801, 0.9873, 0.9639], ["O", 0.3981, 0.0466, 0.7444], ["N", 0.6333, 0.3452, 0.7417], ["O", 0.9682, 0.9849, 0.6309], ["O", 0.5394, 0.1658, 0.8987], ["Al", 0.688, 0.1866, 0.6425], ["La", 0.1565, 0.0845, 0.9285], ["La", 0.41, 0.7318, 0.8658], ["Al", 0.1542, 0.6094, 0.7552], ["Al", 0.0397, 0.4062, 0.7102], ["La", 0.7143, 0.6746, 0.927], ["O", 0.5496, 0.9192, 0.901], ["Al", 0.2507, 0.9303, 0.7658], ["La", 0.3757, 0.4923, 0.7549], ["O", 0.4975, 0.4887, 0.9616], ["O", 0.0163, 0.709, 0.8123], ["La", 0.1981, 0.9132, 0.8392], ["O", 0.9466, 0.2917, 0.9086], ["O", 0.2629, 0.1296, 0.8776], ["O", 0.3169, 0.9722, 0.6813], ["Al", 0.0333, 0.3359, 0.6451], ["Al", 0.6753, 0.4781, 0.6518], ["N", 0.4156, 0.9549, 0.8525], ["Al", 0.4657, 0.3202, 0.9515], ["Al", 0.9969, 0.3023, 0.7722], ["N", 0.6397, 0.6864, 0.8553], ["N", 0.5242, 0.0151, 0.6325], ["La", 0.9273, 0.9396, 0.8], ["N", 0.8524, 0.1857, 0.6331]]}, "definitions": "The barrier for holes is the channel's valence edge less the insulator's, and that for electrons is the insulator's conduction edge less the channel's. By our own rule, the glass's valence edge passes over one filled level for every 20 anions, which in oxides usually puts it 0.2 to 0.7 eV under the highest, and with nitrogen can put it further. Its conduction edge passes over up to as many empty levels that are spread over fewer than ten atoms.", "run_times": ["r²SCAN and HSE06 on the channel's crystal (4 atoms): 11 s on 16 vCPUs (Intel Xeon).", "melt, quench and vibrations of the glass with PET-MAD, 6 runs (115 atoms): 1,053 to 2,786 s each on 4 vCPUs (AMD EPYC, Intel Xeon).", "r²SCAN relaxation of the glass in the DFT code, 6 runs (115 atoms): 162 to 498 s each on 16 vCPUs (AMD EPYC, Intel Xeon).", "levels of the glass in the DFT code, once with HSE06 and twice with dielectric-dependent PBE0, 6 runs (115 atoms): 382 to 1,096 s each on 16 vCPUs (AMD EPYC, Intel Xeon).", "melt and quench of the insulator on the channel with PET-MAD, 10 runs (291 atoms): 947 to 2,076 s each on 16 vCPUs (AMD EPYC).", "r²SCAN relaxation of the stack in the DFT code, 10 runs (381 atoms): 476 to 1,132 s each on 16 vCPUs (Intel Xeon)."]}